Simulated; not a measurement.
{"formula": "NbVMn2", "space_group": "P4/mmm", "property": "Bader charges", "method": {"name": "r²SCAN, with Bader's analysis of the density", "program": "our DFT code", "known_error": "In our tests on over 100 crystals, our DFT code's and VASP's mean charges of an element differed by 0.01 e in the median, and by about 0.3 e at most, in perchlorates, where our DFT code's match a calculation with all the electrons."}, "notes": ["A Bader charge is not an oxidation state: in a salt it's usually smaller, and in an alloy it also counts how the atoms share the space.", "Our own script averages the atoms' charges, and gives any maximum of the density on a bond between two like atoms of a non-metal or metalloid to those atoms.", "Electrons between the atoms, as in an electride, count as an atom's unless the density has a maximum there.", "The remaining notes are on the crystal's structure and ground state.", "r²SCAN can give a metal moments that are too large, or that the real one lacks, and can choose the wrong order."], "structure": {"cell": {"a": 3.052, "c": 6.206}, "sites": [["Nb", "1a", 0, 0, 0], ["V", "1b", 0, 0, 0.5], ["Mn", "2h", 0.5, 0.5, 0.2629]], "relaxed_in": "r²SCAN", "starting_structure": "a calculated one from the Alexandria database"}, "values": {"mean_charges_e": {"Nb": 0.49, "V": 0.58, "Mn": -0.54}, "mean_basin_volumes_Å3": {"Nb": 15.8, "V": 12.1, "Mn": 14.9}}, "ground_state": {"method": "r²SCAN", "program": "our DFT code", "energy_above_hull_meV_per_atom": 85, "magnetic_order": "ferrimagnetic"}, "run_times": {"this_property": ["Our DFT code, r²SCAN single point with Bader charges (4 atoms, 3,584 k-points, spin-polarised): 50 s on 4 vCPUs (AMD EPYC)."]}}